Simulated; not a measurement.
{"film": "amorphous MgSiO₃", "guest": "Pb", "method": "Plane-wave PAW DFT in our DFT code, at Γ, in fixed periodic cells with one added atom of the guest. Many starts were proposed by a learned potential, and r²SCAN found every structure here, with a cutoff of 330 eV, coarse grids and a held total spin. Energies are single points at those structures, with a free spin and the program's search for lower electronic states, in r²SCAN, r²SCAN+rVV10 and PBEsol at 570 eV, and in HSE06 and DD-PBE0 at 510 eV. (The cutoffs are smooth, and the program's warnings quote their upper ends, 10% higher.) Another method may prefer another site, spin or path than r²SCAN's. DD-PBE0 is PBE0 with 1/ε∞ of exact exchange, here 0.4. A full shell with a wide gap was tested for a magnetic state only in r²SCAN. There is no spin–orbit coupling, and no thermal or zero-point term. A cell's highest filled and lowest empty Kohn–Sham levels are given where they lie at the guest, shifted for its images, which can put them outside the gap.", "cells": "The film is modelled by 5 periodic cells, with no surface, which were chosen from 8 for a low energy and a wide gap. They were quenched from the melt, with springs to keep hot anions from pairing: 5 by the learned potential NEP89, under 1 GPa, at a median of about 9 K/ps. The learned potential PET-MAD-S 1.6 then annealed each briefly and kept whichever of 210 or more local disturbances lowered it, and r²SCAN+rVV10 relaxed it to zero stress. This record uses 2 of them.", "check_against_measurements": "We found no measured energy of solution or charge level to check these against. Ten ions' bonds in silica, two silicate glasses and As₂Se₃ were a mean of 3.7% from those in X-ray absorption, and mostly too long, which missed our mark of 3%. The measured ions have compensating charges nearby, which these lack, and six are in a glass of another composition.", "known_errors": "Cells scatter by a median 0.14 eV, and in 10 trials another seed's first search moved the stablest energy by a mean of 0.15 eV (each about 6% of a typical one), and at worst by 0.65 eV. In cells four times as large, 9 energies at charge +1 moved by a mean of 0.02 eV (about 1%), 16 at +2 by 0.10 eV (2%), and 10 at higher charges by 0.25 eV (5%), and at worst by 0.53 eV. About a tenth of charged sites have a potential that is centred away from the guest, and can be further off. VASP's r²SCAN, at the same structures, differed from 21 energies of solution by a mean of 0.04 eV (1.5%). A search twice as hard found a site over 0.1 eV lower for 16 of 81 charges, and ended that much higher for 3. Real films have rarer and deeper sites, and other defects, than a few small cells do, and their density may differ.", "film_alone": {"atoms_in_a_cell": {"Mg": 22, "O": 66, "Si": 22}, "density_g_per_cm3": 2.81, "r²SCAN_permittivity_at_Γ_as_a_median_of_three_cells": {"static": 7.14, "optical": 2.53}, "gap_at_Γ_eV": {"r²SCAN": 4.49, "r²SCAN+rVV10": 4.39, "PBEsol": 3.8, "HSE06": 5.57, "DD-PBE0": 7.84}}, "definitions": "An energy of solution is that of moving one atom from its own crystal (fcc Pb, relaxed in each semilocal method on a dense mesh), or from the vacuum, to the lowest site found in a cell. Any electrons go to or from the middle of that method's gap. A real contact sets another Fermi level, and each eV higher adds the charge × 1 eV, so a negative energy needn't mean that the metal dissolves. A charge is the whole cell's, and needn't be the guest's oxidation state. Its images are corrected by Kumagai and Oba's scheme. Charges from 0 to +4 were tried. A learned potential relaxed over 100 starts in a cell, in its voids and its bonds, and at each charge r²SCAN relaxed the lowest few and some others. In cell 1 r²SCAN also started from low sites found there for Au, Ag and Rh. In cell 2 r²SCAN also started from low sites found there for Mo, Ca and In. The guest replaces no atom, so a slow reaction with the film could end lower. A charge has values only if r²SCAN leaves no loose electron, hole or spin in the film in at least half of the cells, though the film's own bonds may take up or give a pair of electrons. A level under 0 or over the gap lies in a band. Two of the film's atoms count as bonded up to 0.33 Å over their covalent radii's sum, unless both are Si, Ge, B or P and they share two or more N, O or C neighbours. A bond is listed as broken or made only if their distance also changes by over 0.5 Å, and a metal's contacts with metals, Si or Ge aren't listed.", "stablest_charge_at_mid-gap": {"r²SCAN": "+2", "r²SCAN+rVV10": "+2", "PBEsol": "+2", "HSE06": "+2", "DD-PBE0": "+2"}, "its_mean_energy_of_solution_eV": {"from_its_crystal": {"r²SCAN": 0.13, "r²SCAN+rVV10": -0.13, "PBEsol": 0.04}, "from_the_free_atom": {"r²SCAN": -2.68, "r²SCAN+rVV10": -3.23, "PBEsol": -3.3, "HSE06": -2.96, "DD-PBE0": -3.37}}, "references'_moments_μB": {"the_free_atom": 2.0}, "mean_charge_levels_over_the_valence_edge_eV": {"r²SCAN": {"+4/+2": -0.94, "+2/0": 3.22}, "r²SCAN+rVV10": {"+4/+2": -0.93, "+2/0": 3.19}, "PBEsol": {"+4/+3": -1.07, "+3/+2": -1.05, "+2/0": 3.0}, "HSE06": {"+4/+2": -0.12, "+2/0": 4.09}, "DD-PBE0": {"+4/+2": 1.19, "+2/0": 5.42}}, "methods_agree_on": {"the_stablest_charge": true, "the_sign_from_its_crystal": false, "the_sign_from_the_free_atom": true}, "by_charge": {"0": {"mean_from_its_crystal_eV": {"r²SCAN": 2.07, "r²SCAN+rVV10": 1.85, "PBEsol": 2.24}, "mean_from_the_free_atom_eV": {"r²SCAN": -0.74, "r²SCAN+rVV10": -1.25, "PBEsol": -1.1, "HSE06": -0.35, "DD-PBE0": -0.37}, "r²SCAN_lowest_sites": {"cell 1": {"from_its_crystal_eV": 2.23, "film's_bonds_changed": {"broken": {"Mg–O": 1}, "made": {"Mg–O": 2}}, "neighbours_Å": "O 2.47, O 2.52, Mg 2.91, Mg 2.95", "guest's_Bader_charge_e": 0.06, "cell's_moment_μB": 0, "highest_filled_level": {"over_the_film's_valence_edge_eV": 2.86, "share_on_the_guest": 0.46}, "lowest_empty_level": {"over_the_film's_valence_edge_eV": 4.3, "share_on_the_guest": 0.41}, "atoms_within_3.6_Å_of_the_guest_xyz": "O 2.17 1.16 0.21; O -1.08 0.06 -2.28; O 1.19 0.03 2.62; O -1.44 -1.80 1.76; Mg -0.93 2.75 -0.17; Mg 0.69 -1.88 2.17; Mg -2.65 -0.28 2.01; O 0.58 3.20 1.04; O 1.21 -2.98 -1.23; Si 2.10 2.66 0.90; Mg 3.42 0.17 -0.98"}, "cell 2": {"from_its_crystal_eV": 1.91, "film's_bonds_changed": "none", "neighbours_Å": "Mg 3.11", "guest's_Bader_charge_e": 0.13, "cell's_moment_μB": 2.0, "guest's_Hirshfeld_moment_μB": 1.12, "highest_filled_level": {"over_the_film's_valence_edge_eV": 2.78, "share_on_the_guest": 0.5}, "lowest_empty_level": {"over_the_film's_valence_edge_eV": 3.95, "share_on_the_guest": 0.47}, "atoms_within_3.6_Å_of_the_guest_xyz": "O 2.03 -0.07 1.85; O -0.12 -1.52 2.28; O 0.15 -0.11 -2.75; Mg 1.31 -2.79 -0.38; O -1.49 1.43 2.36; Si 1.48 -1.42 2.45; Mg -2.03 -1.53 1.98; O 1.77 1.81 -2.21; Si 0.48 1.44 -3.15; O 1.71 -2.20 -2.13"}}}, "+1": {"mean_from_its_crystal_eV": {"r²SCAN": 1.16, "r²SCAN+rVV10": 0.93, "PBEsol": 1.27}, "mean_from_the_free_atom_eV": {"r²SCAN": -1.65, "r²SCAN+rVV10": -2.17, "PBEsol": -2.07, "HSE06": -1.56, "DD-PBE0": -1.79}, "r²SCAN_lowest_sites": {"cell 1": {"from_its_crystal_eV": 1.16, "charge_correction_in_that_eV": 0.24, "film's_bonds_changed": {"broken": {"Mg–O": 1}, "made": {"Mg–O": 1}}, "neighbours_Å": "O 2.39, O 2.45, O 2.56", "guest's_Bader_charge_e": 0.77, "cell's_moment_μB": 1.0, "guest's_Hirshfeld_moment_μB": 0.56, "highest_filled_level": {"over_the_film's_valence_edge_eV": 2.49, "share_on_the_guest": 0.52}, "lowest_empty_level": {"over_the_film's_valence_edge_eV": 3.96, "share_on_the_guest": 0.47}, "atoms_within_3.6_Å_of_the_guest_xyz": "O 1.05 -2.00 0.79; O 2.17 1.05 0.46; O -1.43 -0.12 -2.12; Mg 0.42 -1.86 2.56; O 0.42 3.00 1.07; Mg 0.45 -0.10 -3.19; O 1.26 -0.09 2.97; O -1.59 -1.93 2.17; Mg 3.29 0.13 -0.89; Si 1.99 2.55 1.10; O -1.19 0.81 3.17; O -2.08 2.50 -1.50; Si 2.08 -2.94 0.01; O -1.21 -3.07 -1.44"}, "cell 2": {"from_its_crystal_eV": 1.17, "charge_correction_in_that_eV": 0.25, "film's_bonds_changed": "none", "neighbours_Å": "O 2.35, O 2.63, Mg 3.25", "guest's_Bader_charge_e": 0.78, "cell's_moment_μB": 1.0, "guest's_Hirshfeld_moment_μB": 0.56, "highest_filled_level": {"over_the_film's_valence_edge_eV": 1.7, "share_on_the_guest": 0.5}, "lowest_empty_level": {"over_the_film's_valence_edge_eV": 3.14, "share_on_the_guest": 0.52}, "atoms_within_3.6_Å_of_the_guest_xyz": "O 1.66 -0.21 1.65; O -0.49 -1.58 2.05; O -0.16 -0.30 -2.85; Si 1.11 -1.58 2.29; O 1.44 1.57 -2.22; O -1.77 1.22 2.24; Mg 1.02 -3.04 -0.53; O 0.42 2.79 1.83; Si 0.17 1.25 -3.23; O 1.44 -2.35 -2.24"}}}, "+2": {"mean_from_its_crystal_eV": {"r²SCAN": 0.13, "r²SCAN+rVV10": -0.13, "PBEsol": 0.04}, "mean_from_the_free_atom_eV": {"r²SCAN": -2.68, "r²SCAN+rVV10": -3.23, "PBEsol": -3.3, "HSE06": -2.96, "DD-PBE0": -3.37}, "r²SCAN_lowest_sites": {"cell 1": {"from_its_crystal_eV": 0.38, "charge_correction_in_that_eV": 0.93, "film's_bonds_changed": {"broken": {"Mg–O": 1}, "made": {"Mg–O": 2}}, "neighbours_Å": "O 2.38, O 2.40, O 2.62, O 2.67, O 2.68", "guest's_Bader_charge_e": 1.43, "cell's_moment_μB": 0, "atoms_within_3.6_Å_of_the_guest_xyz": "O 2.21 0.87 -0.15; O 1.16 -2.08 0.23; O -1.07 -0.21 -2.38; O -1.03 0.63 2.38; O 1.36 -0.26 2.30; O 0.53 2.80 0.55; O -1.42 -2.07 1.62; Mg 0.62 -2.13 2.06; Si 2.10 2.38 0.54; Si 0.31 0.43 3.32; Mg -2.64 -0.64 2.13"}, "cell 2": {"from_its_crystal_eV": -0.12, "charge_correction_in_that_eV": 0.81, "film's_bonds_changed": {"broken": {"Mg–O": 18}, "made": {"Mg–O": 17}}, "neighbours_Å": "O 2.38, O 2.46, O 2.47, O 2.60, O 2.66", "guest's_Bader_charge_e": 1.48, "cell's_moment_μB": 0, "highest_filled_level": {"over_the_film's_valence_edge_eV": -0.72, "share_on_the_guest": 0.22}, "atoms_within_3.6_Å_of_the_guest_xyz": "O -1.84 -1.50 -0.09; O 1.15 -1.52 -1.56; O -1.45 1.90 0.60; O 1.08 1.94 1.35; O -1.02 0.19 -2.45; O 2.27 -0.76 1.41; O 1.27 1.99 -1.65; O -0.70 -0.15 2.80; Si -0.20 2.86 1.12; Mg 1.33 0.62 2.81; Mg -2.10 -1.54 -2.02; O 3.20 0.48 -0.79; Si 2.02 -2.67 -0.91; Mg 0.48 -0.97 -3.34; Si 3.44 -0.67 0.31"}}}, "+3": {"mean_from_its_crystal_eV": {"r²SCAN": 3.32, "r²SCAN+rVV10": 3.0, "PBEsol": 2.99}, "mean_from_the_free_atom_eV": {"r²SCAN": 0.51, "r²SCAN+rVV10": -0.1, "PBEsol": -0.36, "HSE06": 0.1, "DD-PBE0": -0.39}, "r²SCAN_lowest_sites": {"cell 1": {"from_its_crystal_eV": 3.83, "charge_correction_in_that_eV": 2.07, "film's_bonds_changed": {"broken": {"Mg–O": 2}, "made": {"Mg–O": 4}}, "neighbours_Å": "O 2.28, O 2.32, O 2.37, O 2.46, O 2.63", "guest's_Bader_charge_e": 1.65, "cell's_moment_μB": 1.0, "guest's_Hirshfeld_moment_μB": 0.2, "lowest_empty_level": {"over_the_film's_valence_edge_eV": -1.12, "share_on_the_guest": 0.22}, "atoms_within_3.6_Å_of_the_guest_xyz": "O 2.08 0.90 -0.21; O 1.16 -2.00 0.21; O -0.85 0.00 -2.21; O -1.01 0.63 2.15; O 1.36 -0.25 2.24; O 0.47 2.84 0.53; O -1.44 -2.05 1.56; Mg 0.59 -2.12 2.05; Si 2.04 2.41 0.52; Si 0.28 0.44 3.23; Mg -2.73 -0.67 2.02; Si -2.09 1.02 -2.73"}, "cell 2": {"from_its_crystal_eV": 2.81, "charge_correction_in_that_eV": 1.94, "film's_bonds_changed": {"broken": {"Mg–O": 18}, "made": {"Mg–O": 17}}, "neighbours_Å": "O 2.26, O 2.33, O 2.38, O 2.38, O 2.58, O 2.72", "guest's_Bader_charge_e": 1.77, "cell's_moment_μB": 1.0, "guest's_Hirshfeld_moment_μB": 0.27, "highest_filled_level": {"over_the_film's_valence_edge_eV": -1.4, "share_on_the_guest": 0.27}, "lowest_empty_level": {"over_the_film's_valence_edge_eV": -0.78, "share_on_the_guest": 0.28}, "atoms_within_3.6_Å_of_the_guest_xyz": "O -1.75 -1.43 -0.08; O 1.10 -1.45 -1.45; O -1.43 1.83 0.51; O 1.05 1.76 1.21; O -0.96 0.19 -2.39; O 2.23 -0.76 1.35; O -0.61 -0.22 2.68; O 1.30 1.97 -1.68; Si -0.19 2.81 1.03; Mg 1.38 0.55 2.80; Mg -2.03 -1.58 -2.05; O 3.25 0.49 -0.80; Si 1.99 -2.66 -0.87; Mg 0.56 -0.94 -3.35; Si 3.45 -0.67 0.29"}}}, "+4": {"mean_from_its_crystal_eV": {"r²SCAN": 6.49, "r²SCAN+rVV10": 6.11, "PBEsol": 5.96}, "mean_from_the_free_atom_eV": {"r²SCAN": 3.68, "r²SCAN+rVV10": 3.01, "PBEsol": 2.61, "HSE06": 2.85, "DD-PBE0": 2.08}, "r²SCAN_lowest_sites": {"cell 1": {"from_its_crystal_eV": 7.08, "charge_correction_in_that_eV": 3.35, "film's_bonds_changed": {"broken": {"Mg–O": 10, "Si–O": 1}, "made": {"Mg–O": 7, "Si–O": 1}}, "neighbours_Å": "O 2.03, O 2.12, O 2.13, O 2.30, O 2.38", "guest's_Bader_charge_e": 2.08, "cell's_moment_μB": 0, "lowest_empty_level": {"over_the_film's_valence_edge_eV": -0.27, "share_on_the_guest": 0.3}, "atoms_within_3.6_Å_of_the_guest_xyz": "O -0.80 0.26 1.84; O -0.78 -0.62 -1.88; O 1.93 0.89 0.12; O 1.25 -1.70 0.91; O -1.27 1.70 -1.07; Si -1.89 0.68 -2.18; Mg 0.43 -1.42 2.72; O 0.51 2.84 1.18; Si 2.01 2.32 0.96; Mg -2.63 -0.75 2.11; Mg -1.00 3.32 0.00; O -1.40 -2.23 2.29; Mg 3.43 -0.16 -0.70; Si 2.04 -2.93 0.15"}, "cell 2": {"from_its_crystal_eV": 5.9, "charge_correction_in_that_eV": 3.37, "film's_bonds_changed": {"broken": {"Mg–O": 20}, "made": {"Mg–O": 15}}, "neighbours_Å": "O 2.15, O 2.16, O 2.19, O 2.21, O 2.31, O 2.57, O 2.69", "guest's_Bader_charge_e": 2.24, "cell's_moment_μB": 0, "lowest_empty_level": {"over_the_film's_valence_edge_eV": -0.71, "share_on_the_guest": 0.33}, "atoms_within_3.6_Å_of_the_guest_xyz": "O -1.64 -1.37 -0.18; O 1.08 -1.27 -1.38; O -1.25 1.80 0.08; O 1.07 1.66 1.00; O -0.21 -0.50 2.24; O -0.87 0.21 -2.41; O 2.31 -0.67 1.21; Si -0.15 2.76 0.85; O 1.39 2.06 -1.85; Mg 1.54 0.59 2.68; Mg -1.94 -1.56 -2.17; Si 1.99 -2.57 -0.90; Si -2.50 -2.38 0.78; O 3.37 0.59 -0.94; Si 3.51 -0.59 0.13; Mg 0.64 -0.87 -3.42"}}}}, "doubts": ["Some of these results are doubtful; see the notes after them."], "notes_on_the_results": {"doubts": ["At charge 0 in cell 2, in PBEsol, much of the spin lies in the film, away from the guest."]}, "run_times": ["the guest's starting places, by geometry alone, 2 runs: 9 to 10 s each on 4 vCPUs (AMD EPYC 9755).", "relaxations with a learned potential, and not DFT, 20 runs (111 atoms): 4 to 29 s each on one shared H100.", "relaxations at each charge, in r²SCAN at the searches' cutoff, in our DFT code, 2 runs (111 atoms): 116 to 130 s each on one H100.", "relaxations at each charge, in r²SCAN at the searches' cutoff, in our DFT code, 10 runs (111 atoms): 113 to 928 s each on 4 vCPUs (AMD EPYC 9755).", "single points in r²SCAN, then r²SCAN+rVV10, then PBEsol, with the search for lower states, in our DFT code, 12 runs (110 to 111 atoms): 44 to 398 s each on 8 vCPUs (AMD EPYC, AMD EPYC 9755).", "single points in HSE06, then DD-PBE0, with the search for lower states, in our DFT code, 2 runs (110 atoms): 12 s each on one H200.", "relaxations of the film with the guest taken out, in r²SCAN at the searches' cutoff, in our DFT code, 2 runs (110 atoms): 361 to 447 s each on 4 vCPUs (AMD EPYC 9755).", "single points in r²SCAN, with the search for lower states, in our DFT code, 2 runs (110 atoms): 118 to 176 s each on 8 vCPUs (AMD EPYC 9755).", "single points in HSE06, then DD-PBE0, with the search for lower states, in our DFT code, 10 runs (111 atoms): 14 to 41 s each on one H100.", "the free atom in r²SCAN, in our DFT code (1 atoms): 520 s on 8 vCPUs (AMD EPYC).", "the free atom in r²SCAN+rVV10, in our DFT code (1 atoms): 533 s on 8 vCPUs (AMD EPYC).", "the free atom in PBEsol, in our DFT code (1 atoms): 472 s on 8 vCPUs (AMD EPYC).", "the free atom in HSE06, in our DFT code (1 atoms): 110 s on 8 vCPUs (AMD EPYC).", "the free atom in DD-PBE0, in our DFT code (1 atoms): 106 s on 8 vCPUs (AMD EPYC 9755).", "the guest's own crystal, relaxed in r²SCAN, in our DFT code (1 atoms): 16 s on 8 vCPUs (AMD EPYC).", "the guest's own crystal, relaxed in r²SCAN+rVV10, in our DFT code (1 atoms): 16 s on 8 vCPUs (AMD EPYC).", "the guest's own crystal, relaxed in PBEsol, in our DFT code (1 atoms): 12 s on 8 vCPUs (AMD EPYC)."]}